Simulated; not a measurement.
{"formula": "Ca2BiF", "space_group": "P4/nmm", "property": "electric field gradients and quadrupole couplings", "method": {"name": "r²SCAN", "program": "dft", "known_error": "In our tests on 74 crystals, 83 quadrupole couplings of various elements lay typically 10% from the measured ones, and within 25% four times in five, though small ones can be far off."}, "notes": ["The gradients are for atoms at rest. Vzz is the tensor's principal value of largest size. A coupling is the size of eQVzz/h, for the isotope's tabulated quadrupole moment Q (Stone, IAEA, INDC(NDS)-0833, 2021, and for Bi arXiv:2503.19488). A site's number counts its element's sites in the structure's order. The gradients are calculated with harder PAW data than usual, which can change the gradients at elements other than Bi by about a tenth.", "Spin–orbit coupling is left out, which can move the gradients at and beside Bi. In our tests it moved some heavy elements' by next to nothing, and Bi's in Bi₂Se₃ by over half.", "The remaining notes are on the crystal's structure and ground state.", "The ground state's two gaps alone don't show whether spin–orbit coupling has inverted the bands.", "Without spin–orbit coupling, the gap in r²SCAN of a compound of Pb, Bi or Po can be far wider than the real one, as it is in PbTe and Bi₂Te₃.", "With spin–orbit coupling a gap in r²SCAN is usually too narrow, unless the bands are inverted, so it needn't be nearer the real one than the gap without."], "values": {"sites": {"Ca1": {"Vzz_1e21_V_per_m2": -1.0, "asymmetry": 0.0, "isotope": "43Ca", "quadrupole_coupling_size_MHz": 0.985, "highest_NQR_line_MHz": 0.211}, "Ca2": {"Vzz_1e21_V_per_m2": -1.38, "asymmetry": 0.0, "isotope": "43Ca", "quadrupole_coupling_size_MHz": 1.36, "highest_NQR_line_MHz": 0.292}, "Bi": {"Vzz_1e21_V_per_m2": -6.48, "asymmetry": 0.0, "Vzz_axis": "along c (along its bonds to Ca and F)", "isotope": "209Bi", "quadrupole_coupling_size_MHz": 66.1, "highest_NQR_line_MHz": 11.0}, "F": {"Vzz_1e21_V_per_m2": -3.06, "asymmetry": 0.0}}}, "structure": {"origin_choice": 2, "cell": {"a": 4.678, "c": 8.857}, "sites": [["Ca", "2a", 0.75, 0.25, 0], ["Ca", "2c", 0.25, 0.25, 0.3498], ["Bi", "2c", 0.25, 0.25, 0.7162], ["F", "2c", 0.25, 0.25, 0.0825]], "relaxed_in": "r²SCAN", "starting_structure": "a calculated one from the Alexandria database"}, "ground_state": {"method": "r²SCAN", "program": "dft", "energy_above_hull_meV_per_atom": 63, "magnetic_order": "none"}, "notes_on_the_results": {"notes": ["By Löwdin's projections, Bi's p orbital along the axis of Vzz holds 1.44 electrons, and the two across it 1.43 each on average. These counts move charge from anions to cations, so they compare only between sites with like neighbours, and to about 0.03 electron. In our tests an imbalance of under 0.2 electron followed the gradient poorly.", "The remaining notes are on the crystal's structure and ground state.", "Another structure of this formula, one from Alexandria in space group P2_1/c, lies 49 meV per atom below the crystal."]}, "run_times": {"this_property": ["r²SCAN single point with electric field gradients (8 atoms, 192 k-points, 800 eV cutoff): 30 s on 4 vCPUs (Intel Xeon).", "r²SCAN single point (8 atoms, 192 k-points): 9 s on 4 vCPUs (AMD EPYC).", "Together these used 2.6 vCPU-minutes."]}}